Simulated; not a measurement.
{"formula": "KNiPS4", "space_group": "P4_2/mnm", "property": "band gap under pressure", "method": {"name": "r²SCAN+rVV10, from cells of slightly less and more volume with the shape and atoms relaxed, at 0 K", "program": "dft", "known_error": "In our tests of r²SCAN on nine mostly stiff crystals without moments, the gap's dE/d ln V was on average 1.0 eV from the measured one and its dE/dP 7 meV per GPa, though a soft crystal's error per GPa can be many times that."}, "notes": ["The remaining notes are on the crystal's structure and ground state.", "The gap in r²SCAN+rVV10 is typically 20 to 30% too narrow, by our tests."], "caution": "Some of these results are doubtful; see the notes after them.", "values": {"gap_slope_with_pressure_meV_per_GPa": -26.2, "gap_slope_with_log_volume_eV": 0.5, "least_direct_gap_slope_with_log_volume_eV": 0.62, "hydrostatic_bulk_modulus_GPa": 18.9}, "structure": {"cell": {"a": 8.243, "c": 10.558}, "sites": [["K", "4d", 0, 0.5, 0.25], ["Ni", "2a", 0, 0, 0], ["Ni", "2b", 0, 0, 0.5], ["P", "4f", 0.2495, 0.2495, 0], ["S", "8i", 0.2337, 0.4969, 0], ["S", "8j", 0.1354, 0.1354, 0.1463]], "relaxed_in": "r²SCAN+rVV10", "starting_structure": "a calculated one from the Materials Project"}, "ground_state": {"method": "r²SCAN+rVV10", "program": "dft", "energy_above_hull_meV_per_atom": 19, "band_gap_eV": 1.2, "magnetic_order": "none"}, "notes_on_the_results": {"notes": ["With 2% less and more volume (steps of 0.02 in ln V), and the shape and atoms relaxed, the pressure changes by +0.40 and −0.35 GPa, which is a bulk modulus of 18.9 GPa. Each 1% of volume changes a by 0.17% and c by 0.65%.", "The r²SCAN+rVV10 gap changes by −11 meV when squeezed and by +9 meV when stretched, so dE/d ln V is 0.50 eV and dE/dP is −26.2 meV per GPa.", "The least direct gap changes by −13 meV when squeezed and by +12 meV when stretched, so its dE/d ln V is 0.62 eV and its dE/dP is −33.0 meV per GPa.", "A slope of under 1 eV in the volume is within the method's error, so even its sign is unsure."]}, "run_times": {"this_property": ["r²SCAN+rVV10 relaxation in a fixed cell, 5 runs (28 atoms, 64 k-points): from 14 s (1 step) to 30 s (4 steps) on 16 vCPUs (AMD EPYC), summing to 1.9 min.", "r²SCAN+rVV10 single point with band energies, 3 runs (28 atoms, 3×3×3 k-mesh, bands at 21 k-points): 13 to 18 s each on 16 vCPUs (AMD EPYC), summing to 48 s.", "Together these used 44 vCPU-minutes."]}}